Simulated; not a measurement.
{"series": "Core levels after a step on several surfaces: N₂H₄ dissociates at its N–N bond", "what_changes": "the surface", "about": "These values are gathered from the members' own records, and the series may have further members that aren't given here. A pair of members is compared in the methods that have both. The methods disagree on it if two put it in opposite orders, each by more than any stated margin, and it's otherwise too close to tell if one is within that margin. Signs are counted likewise. A percentage is null where the mean size is within the margin. Agreement between methods doesn't show that they're right.", "quantities": [{"quantity": "N 1s binding energy from the Fermi level, in eV", "methods_and_checks": ["Plane-wave PAW DFT in VASP 6.6.1, as the difference of total energies with and without a core hole, corrected on a surface for the hole's periodic images. Each functional takes the same structure, which r²SCAN+rVV10 in our DFT code relaxed, mostly from a learned potential's proposal. Each element's binding energies are tied to one measured line, so the functionals' agreement on their size shows little, and it's their changes between members that test them. The runs have a frozen core, and on our test molecules r²SCAN's 2p shifts of Al, Si, P and S were on average 6 to 7% larger than all-electron PySCF's, by up to 0.6 eV, and some metals' were off by as large a share or more. A small shift whose initial- and final-state parts nearly cancel can be off by a larger one. A member with unlike atoms of an element gives the sort that its note names. Unless the quantity names an element, that atom can be of another element from one member to the next, as the one that binds comes first. Outside metals each face has its own zero, its vacuum level, so a change of binding energy between faces includes that of their potentials, and spectra wouldn't show it as it stands. Members can differ in their site and coverage, and their own records have the known errors."], "members": [{"member": "bare Al(111)", "note": "1s of N in NH2, bonded to 2 H, and to 2 Al of the surface; its sort is unchecked against measurements", "r²SCAN": 398.87, "RPBE": 398.8, "PBEsol": 398.9}, {"member": "bare Cu(100)", "note": "1s of N in NH2, bonded to 2 H, and to 2 Cu of the surface", "r²SCAN": 397.61, "RPBE": 397.67, "PBEsol": 397.73}, {"member": "bare Cu(110)", "note": "1s of N in NH2, bonded to 2 H, and to 2 Cu of the surface", "r²SCAN": 397.67, "RPBE": 397.74, "PBEsol": 397.8}, {"member": "bare Cu(111)", "note": "1s of N in NH2, bonded to 2 H, and to 2 Cu of the surface", "r²SCAN": 397.56, "RPBE": 397.62, "PBEsol": 397.69}, {"member": "bare Ir(111)", "note": "1s of N in NH2, bonded to 2 H, and to 2 Ir of the surface", "r²SCAN": 398.59, "RPBE": 398.67, "PBEsol": 398.75}, {"member": "bare Mo(110)", "note": "1s of N in NH2, bonded to 2 H, and to 2 Mo of the surface", "r²SCAN": 398.04, "RPBE": 398.08, "PBEsol": 398.16}, {"member": "bare Ni(111)", "note": "1s of N in NH2, bonded to 2 H, and to 2 Ni of the surface", "r²SCAN": 397.78, "RPBE": 397.88, "PBEsol": 397.95}, {"member": "bare Pd(111)", "note": "1s of N in NH2, bonded to 2 H, and to 2 Pd of the surface", "r²SCAN": 397.77, "RPBE": 397.84, "PBEsol": 397.93}, {"member": "bare Rh(111)", "note": "1s of N in NH2, bonded to 2 H, and to 2 Rh of the surface", "r²SCAN": 398.04, "RPBE": 398.11, "PBEsol": 398.19}, {"member": "bare Ru(0001)", "note": "1s of N in NH2, bonded to 2 H, and to 2 Ru of the surface", "r²SCAN": 398.0, "RPBE": 398.06, "PBEsol": 398.14}, {"member": "bare W(110)", "note": "1s of N in NH2, bonded to 2 H, and to 2 W of the surface; its sort is unchecked against measurements", "r²SCAN": 398.26, "RPBE": 398.31, "PBEsol": 398.39}], "agreement": {"margin": 0.1, "all methods": {"on_each_member's_sign": {"agree": 11, "disagree": 0}, "on_each_pair's_order": {"agree": 48, "disagree": 0, "too_close_to_tell": 7}}, "RPBE against r²SCAN": {"on_each_member's_sign": {"agree": 11, "disagree": 0}, "on_each_pair's_order": {"agree": 48, "disagree": 0, "too_close_to_tell": 7}, "mean_difference": 0.0536, "mean_absolute_difference_as_percent_of_the_mean_size": 0.0, "mean_absolute_difference_in_changes_between_members_as_percent_of_their_mean_size": 8.4}, "PBEsol against r²SCAN": {"on_each_member's_sign": {"agree": 11, "disagree": 0}, "on_each_pair's_order": {"agree": 48, "disagree": 0, "too_close_to_tell": 7}, "mean_difference": 0.131, "mean_absolute_difference_as_percent_of_the_mean_size": 0.0, "mean_absolute_difference_in_changes_between_members_as_percent_of_their_mean_size": 7.9}}}, {"quantity": "shift from the substrate's own line, of a surface atom that the species has changed, in eV", "methods_and_checks": ["Plane-wave PAW DFT in VASP 6.6.1, as the difference of total energies with and without a core hole, corrected on a surface for the hole's periodic images. Each functional takes the same structure, which r²SCAN+rVV10 in our DFT code relaxed, mostly from a learned potential's proposal. Each element's binding energies are tied to one measured line, so the functionals' agreement on their size shows little, and it's their changes between members that test them. The runs have a frozen core, and on our test molecules r²SCAN's 2p shifts of Al, Si, P and S were on average 6 to 7% larger than all-electron PySCF's, by up to 0.6 eV, and some metals' were off by as large a share or more. A small shift whose initial- and final-state parts nearly cancel can be off by a larger one. A member with unlike atoms of an element gives the sort that its note names. Unless the quantity names an element, that atom can be of another element from one member to the next, as the one that binds comes first. Outside metals each face has its own zero, its vacuum level, so a change of binding energy between faces includes that of their potentials, and spectra wouldn't show it as it stands. Members can differ in their site and coverage, and their own records have the known errors."], "members": [{"member": "bare Al(111)", "note": "2p3/2 of surface Al bonded to 9 Al, and to N of the species; its sort is unchecked against measurements", "r²SCAN": 0.41, "RPBE": 0.42, "PBEsol": 0.42}, {"member": "bare Cu(100)", "note": "2p3/2 of surface Cu bonded to 8 Cu, and to N of the species", "r²SCAN": -0.41, "RPBE": -0.39, "PBEsol": -0.38}, {"member": "bare Cu(110)", "note": "2p3/2 of surface Cu bonded to 7 Cu, and to N of the species", "r²SCAN": -0.51, "RPBE": -0.48, "PBEsol": -0.48}, {"member": "bare Cu(111)", "note": "2p3/2 of surface Cu bonded to 9 Cu, and to N of the species", "r²SCAN": -0.31, "RPBE": -0.29, "PBEsol": -0.28}, {"member": "bare Ir(111)", "note": "4f7/2 of surface Ir bonded to 9 Ir, and to N of the species", "r²SCAN": -0.03, "RPBE": -0.04, "PBEsol": -0.04}, {"member": "bare Mo(110)", "note": "3d5/2 of surface Mo bonded to 10 Mo, and to N of the species", "r²SCAN": -0.15, "RPBE": -0.16, "PBEsol": -0.16}, {"member": "bare Ni(111)", "note": "2p3/2 of surface Ni bonded to 9 Ni, and to N of the species; its own record has a doubt", "r²SCAN": 0.11, "RPBE": 0.1, "PBEsol": 0.09}, {"member": "bare Pd(111)", "note": "3d5/2 of surface Pd bonded to 9 Pd, and to N of the species", "r²SCAN": 0.48, "RPBE": 0.43, "PBEsol": 0.42}, {"member": "bare Rh(111)", "note": "3d5/2 of surface Rh bonded to 9 Rh, and to N of the species", "r²SCAN": -0.06, "RPBE": -0.09, "PBEsol": -0.09}, {"member": "bare Ru(0001)", "note": "3d5/2 of surface Ru bonded to 9 Ru, and to N of the species", "r²SCAN": -0.16, "RPBE": -0.15, "PBEsol": -0.14}, {"member": "bare W(110)", "note": "4f7/2 of surface W bonded to 10 W, and to N of the species; its sort is unchecked against measurements", "r²SCAN": -0.19, "RPBE": -0.18, "PBEsol": -0.17}], "agreement": {"margin": 0.1, "all methods": {"on_each_member's_sign": {"agree": 8, "disagree": 0, "too_close_to_tell": 3}, "on_each_pair's_order": {"agree": 44, "disagree": 0, "too_close_to_tell": 11}}, "RPBE against r²SCAN": {"on_each_member's_sign": {"agree": 8, "disagree": 0, "too_close_to_tell": 3}, "on_each_pair's_order": {"agree": 45, "disagree": 0, "too_close_to_tell": 10}, "mean_difference": -0.000909, "mean_absolute_difference_as_percent_of_the_mean_size": 7.4, "mean_absolute_difference_in_changes_between_members_as_percent_of_their_mean_size": 7.6}, "PBEsol against r²SCAN": {"on_each_member's_sign": {"agree": 8, "disagree": 0, "too_close_to_tell": 3}, "on_each_pair's_order": {"agree": 44, "disagree": 0, "too_close_to_tell": 11}, "mean_difference": 0.000909, "mean_absolute_difference_as_percent_of_the_mean_size": 9.6, "mean_absolute_difference_in_changes_between_members_as_percent_of_their_mean_size": 9.4}}}]}